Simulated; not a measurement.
{"formula": "Am3Bi", "space_group": "P6_3/mmc", "property": "plasma frequency and Fermi velocity", "method": {"name": "r²SCAN+rVV10", "program": "The DFT code and BoltzTraP2 26.3.1", "known_error": "In our tests on 28 metals, its plasma frequencies missed the measured ones by 13% in the median and were mostly too high, most of all in the magnets Fe and FeSn, at 1.7 and 2.6 times the measured."}, "notes": ["BoltzTraP2 interpolated the bands from 480 irreducible k-points. The sums over the Fermi surface are at 300 K, without spin–orbit coupling. The plasma frequency is Drude's, unscreened. All electrons are taken to have one mean free path λ, which isn't calculated. Correlations that make electrons heavier are left out.", "In reality an actinide's 5f bands are much changed by spin–orbit coupling and by correlation, which are left out, so these figures are only a rough guide wherever those bands reach the Fermi level.", "These are the figures of the magnetic order that is given, and can change much with that order.", "The remaining notes are on the crystal's structure and ground state.", "Nearly all the compounds of Am from which the hull is built are copies of like elements' compounds, so a missing competing phase is likelier than usual.", "A partly filled 5f shell has several states in r²SCAN, and a calculation can end in one that is up to 0.1 eV per atom above the lowest, with another gap and another ranking of the magnetic orders. In our tests, r²SCAN's volumes for metals with moments on americium ran from 4 to 15% too large. In our tests against measurement, r²SCAN bound trivalent americium too weakly, by about 0.8 eV for each Am atom, and tetravalent by 0.4. So it can make americium divalent where it really isn't.", "The ground state's moments on americium are the spins alone, without the orbital moments that spin–orbit coupling brings. In trivalent americium, the usual kind, the orbital moment cancels the spin, so americium may really have no moment.", "DFT can miss strong correlation in the 5f bands of americium, so the real states at the Fermi level may be quite different.", "r²SCAN+rVV10 can give a metal moments that are too large, or that the real one lacks, and can choose the wrong order."], "caution": "The crystal's structure or ground state is in some doubt; see the notes after the results.", "values": {"plasma_frequency_eV": 2.65, "rms_fermi_velocity_1e5_m_per_s": 2.98, "resistivity_times_mean_free_path_1e-16_ohm_m2": 23.8, "lowest_plasma_frequency_eV": 2.5, "highest_plasma_frequency_eV": 2.92, "resistivity_times_mean_free_path_along_best_axis_1e-16_ohm_m2": 19.7, "resistivity_times_mean_free_path_along_worst_axis_1e-16_ohm_m2": 26.5, "spin_polarisation_of_current_percent": 33}, "structure": {"cell": {"a": 7.004, "c": 5.684}, "sites": [["Am", "6h", 0.8283, 0.6566, 0.25], ["Bi", "2c", "1/3", "2/3", 0.25]], "relaxed_in": "r²SCAN+rVV10", "starting_structure": "a guess, made by putting other elements into another crystal's structure, with its cell estimated from like compounds, by learned potentials and a fit to DFT's volumes"}, "ground_state": {"method": "r²SCAN+rVV10", "program": "dft", "energy_above_hull_meV_per_atom": 2, "magnetic_order": "ferromagnetic"}, "notes_on_the_results": {"notes": ["The plasma frequency is 2.50 eV in the ab plane and 2.92 along c, with a root mean square of 2.65.", "The resistivity times λ is 26.5 × 10⁻¹⁶ Ω m² in the ab plane and 19.7 along c, with a harmonic mean of 23.8.", "The mean plasma frequency is 2.16 eV for the majority spin and 1.53 eV for the minority spin, which add in squares. In these sums the two spins have 0.79 and 0.13 states per eV and atom, with root-mean-square velocities of 2.62 and 4.64 × 10⁵ m/s. With one relaxation time, the current's spin polarisation is 33%, in favour of the majority spin.", "The remaining notes are on the crystal's structure and ground state.", "Spin–orbit coupling takes the ground state's density of states at the Fermi level from 0.91 to 1.28 per eV per atom. So large a change may come from a sharp peak, and is then unreliable."]}, "run_times": {"this_property": ["r²SCAN+rVV10 single point with band energies, 8 runs (8 atoms, 441 k-points, spin-polarised): from 28 s (bands at 98 k-points) to 2.1 min (bands at 320 k-points) on 16 vCPUs, summing to 11 min.", "BoltzTraP2, band interpolation and Boltzmann transport, 4 runs (8 atoms, 14 bands): from 4 s (40 irreducible k-points) to 9 s (480 irreducible k-points) on 4 vCPUs (AMD EPYC), summing to 22 s.", "Together these used 3.0 vCPU-hours."]}}